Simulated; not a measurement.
{"formula": "BaAcNpN4", "space_group": "I4mm", "property": "refractive index and optical absorption", "method": {"name": "r²SCAN by independent particles, moved to HSE06's gap, without excitons, local fields, phonons or spin–orbit coupling", "program": "dft", "known_error": "In our test on PbTe, whose gap spin–orbit coupling nearly closes, this method falsely made it a solar cell of 28% efficiency."}, "notes": ["The onsets share the error of HSE06's gap. In our three tests on gaps that end in an empty f level, HSE06 without spin–orbit coupling lay 0 to 1.1 eV above the measured optical gap.", "Coordinates of k are in the reciprocal axes of the conventional cell.", "The remaining notes are on the crystal's structure and ground state.", "The ground state's two gaps alone don't show whether spin–orbit coupling has inverted the bands.", "With spin–orbit coupling a gap in r²SCAN is usually too narrow, unless the bands are inverted, so it needn't be nearer the real one than the gap without."], "caution": "Some of these results are doubtful; see the notes after them.", "values": {"refractive_index_at_long_wavelengths": 2.94, "electronic_permittivity": 8.62, "refractive_index_at_589_nm": 3.52, "refractive_index_at_589_nm_by_polarisation": {"across c": 3.65, "along c": 3.25}, "birefringence_at_long_wavelengths": 0.024, "birefringence_at_589_nm": 0.396, "abbe_number": null, "onset_of_direct_absorption_at_1_per_μm_eV": 1.7, "onset_above_band_gap_eV": 0.07, "onset_of_direct_absorption_at_10_per_μm_eV": 2.33, "direct_absorption_at_589_nm_per_μm": 5.5, "efficiency_of_an_ideal_solar_cell_0.5_μm_thick_by_direct_absorption_percent": 27.7}, "structure": {"cell": {"a": 4.303, "c": 13.275}, "sites": [["Ba", "2a", 0, 0, 0], ["Ac", "2a", 0, 0, 0.2901], ["Np", "2a", 0, 0, 0.6455], ["N", "2a", 0, 0, 0.4938], ["N", "2a", 0, 0, 0.7982], ["N", "4b", 0, 0.5, 0.156]], "relaxed_in": "r²SCAN", "starting_structure": "a calculated one from the Alexandria database"}, "ground_state": {"method": "r²SCAN", "program": "dft", "energy_above_hull_meV_per_atom": 58, "magnetic_order": "none"}, "notes_on_the_results": {"notes": ["Spin–orbit coupling takes much of HSE06's gap, so this spectrum, which lacks it, may be far from the real one.", "Every transition is moved up by 1.04 eV, which makes the least direct gap 1.63 eV, as in HSE06. That is also its band gap.", "The transition across r²SCAN's least direct gap, at the zone-boundary point k = (0, 0, 1), is weak: its Kane energy 2|p|²/m is 0.03 eV, as a mean over polarisations (0.04 across c and 0.00 along c). That is summed over the 2 transitions within about 0.03 eV of the lowest. No transition at that point up to 3.0 eV higher has a mean Kane energy of 1 eV.", "The polarisations' onsets lie close together: their spread, from where one reaches 1 per μm to where all do, is 0.07 eV.", "Up to 9 eV, the mean ε₂, smoothed by 0.1 eV, has peaks of 10 at 2.6 eV, 8.2 at 5.0 eV, 12 at 6.7 eV and 5.6 at 8.4 eV.", "Light of 589 nm lies above the direct gap, so the index there is the real part of a complex one, which we haven't tested and which can change fast with the wavelength. The mean index rises by 0.4551 from 656 to 486 nm, for an Abbe number of 5.5, which doesn't count, since the crystal absorbs at or near those wavelengths.", "Sunlight (AM1.5G) offers 24.6 mA/cm² above the band gap of 1.63 eV, of which a film 500 nm thick on a mirror, with no reflection at its front, absorbs 22.7. With only the radiative loss of a perfect absorber with that gap, a film's efficiency would be 27.7%. That is as uncertain as the absorption near the edge.", "The shift exceeds the gap that it corrects, so the strength of the absorption near the edge is uncertain. With an empty 5f shell, the real absorption can begin far under HSE06's gap. UO₃'s begins about 1 eV under it (Wei et al., Chem. Sci. 16, 6744, 2025), and uranyl salts absorb from 2.5 eV (Skrodzki et al., Sci. Rep. 8, 11629, 2018), though our HSE06 gives UO₂F₂ a gap of 5.0 eV. If p, d or f levels of Np form a band edge, spin–orbit coupling mixes them, which can brighten a weak or forbidden transition, though not one that parity forbids. r²SCAN misplaces the f levels of Np, so the transitions from or to them are unreliable.", "Spin–orbit coupling, which is left out, narrows the least direct gap by 0.48 eV, and may move the onsets by as much. The absorption at 589 nm could then be much stronger. A solar cell's efficiency could be far from this one.", "The remaining notes are on the crystal's structure and ground state.", "At its size, the gap in r²SCAN is typically 20 to 40% too narrow, by our tests, and can be under half the real one."]}, "run_times": {"this_property": ["HSE06 single point with band energies (7 atoms, 147 k-points, bands at 7 k-points): 4.9 min on 16 vCPUs (Intel Xeon).", "r²SCAN single point with independent-particle optics, 2 runs (7 atoms, 256 k-points): 25 s (1 k-point for the optics, 40 empty bands) and 3.6 min (55 empty bands, k·p interpolation between the k-points) on 4 vCPUs (Intel Xeon).", "Together these used 94 vCPU-minutes."]}}